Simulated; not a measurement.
{"material": "amorphous SiO₂/largely crystalline HfO₂ with an oxide layer of 75% Zr and 25% Ge", "family": "dipole layers between amorphous silica and largely crystalline hafnia", "design": {"dopant": "Zr", "codopant": "Ge", "share": 25}, "added_cations_1e14_per_cm2": {"Ge": 1.81, "Zr": 5.44}, "method": "Learned potentials made this structure. NEP89 quenched the two films, and PET-MAD relaxed them, and then, with every mass set to 25 u, melted the middle of the stack at 5000 K, held it at 3200 K for 4.5 ps, cooled it to 1400 K in 9 ps and then to 100 K, and relaxed it. r²SCAN at 500 eV (PAW, Γ point, dipole correction) then relaxed it for up to 12 steps, towards 0.12 eV/Å. Atoms tagged 0 stayed where the potentials put them, and those tagged 2 moved as one body. The undoped stacks' and crystalline oxides' values were calculated beforehand in the DFT code, with the same PAW files. A threshold shift is the vacuum step of a blank, which is the same stack with a layer of HfO₂, less this stack's.", "check_against_measurements": "This method missed its check: for six elements, differences between mean shifts were 0.32 V off, where 0.25 was allowed and predicting no change gives 0.44. That supports a large change's direction, and not its size. The other quantities are unchecked. No measured shift was compared for Ge. No measured shift was compared for Zr.", "limits": "There is no silicon channel, gate metal or fixed charge, and the layer was put at the interface by hand. The potentials have no explicit long-range electrostatics. PET-MAD's energies favour large dipoles more than r²SCAN's do, so it probably exaggerates differences between layers. The slab's free faces can set its gap. The melt's height is fixed by an assumed volume for each oxide, which the added thickness mostly repeats.", "note": "This is one small glass. Its step scatters from glass to glass by 0.6 to 1.2 V, depending on the layer, so only the mean of many is a prediction. A state's shares are as the DFT code divides it among the atoms, and another division would give other shares.", "zero_of_the_shifts": "The blank only adds HfO₂ to HfO₂, which should shift nothing, yet its vacuum step lies 0.26 ± 0.05 V from that of the stack with no layer, for an unknown cause. So the zero of these shifts is unsure by about that much, and those from the blank were mostly more negative than the measured ones. This layer's mean shift is negative from the blank and positive from the stack with no layer, so the calculation doesn't show which way it moves a threshold.", "threshold_shift_of_all_cells_V": {"mean": -0.097, "standard_error": 0.07, "cells": 127, "mean_from_the_stack_with_no_layer": 0.168}, "r2SCAN": {"vacuum_step_hafnia_less_silica_eV": -0.525, "slab_gap_eV": 3.937, "highest_filled_state_shares": {"Si": 0.0, "O": 0.96, "Hf": 0.04, "Zr": 0.0, "Ge": 0.0}, "lowest_empty_state_shares": {"Si": 0.02, "O": 0.38, "Hf": 0.04, "Zr": 0.54, "Ge": 0.01}, "threshold_shift_V": -0.879, "largest_force_left_eV_per_angstrom": 0.074, "dopants": {"Ge": {"effective_coordination_number": 3.93, "oxygen_bond_angstrom": 1.755, "share_of_its_oxygens_on_Si": 0.12, "share_of_its_oxygens_on_Hf": 0.5}, "Zr": {"effective_coordination_number": 4.89, "oxygen_bond_angstrom": 2.066, "share_of_its_oxygens_on_Si": 0.25, "share_of_its_oxygens_on_Hf": 0.5}}, "Si_O_Si_bridges": 45, "oxygens_on_one_Si": 6, "O_O_bonds": 0}, "structure_from_the_learned_potentials": {"cell_angstrom": [10.5, 10.5, 29.0], "elements": "Si O Si O O Si Si O Si O O O O Si O Si O O O O Si O Si O O Si Si Si O O O O Si O O Si O O O Si O O O Si O Si O O O O O O O Si Si O O O O O O O Si Si Si O Si O O Si O O O Hf O O O Hf Hf O Hf O O O O O O O O O O Hf O O O Hf O O O Hf O O O O O Hf O O O Hf O Hf O Hf Hf O Hf O O O O O Hf Hf O Hf Hf O O O Hf O Hf Hf O O Hf O O O Hf O Hf Hf O O Zr O Zr O O O O Zr O O Zr Ge O Zr O O O Ge O Zr O O", "tags": "000011000110111111111010000111101010110101001101010011001110000000001100122111212212122122211111112122112221221221221211122211112212211221222111111111111111111111111111", "positions_angstrom": [[4.75, 7.036, 8.61], [2.42, 5.132, 5.864], [0.911, 1.338, 6.129], [9.968, 1.146, 5.36], [8.45, 0.779, 11.964], [7.366, 5.669, 9.287], [4.015, 5.354, 6.242], [6.361, 6.863, 8.82], [9.177, 10.267, 5.793], [10.119, 8.108, 9.652], [5.716, 0.266, 11.864], [8.077, 5.046, 7.963], [10.054, 4.424, 12.759], [4.379, 0.757, 11.084], [6.486, 4.711, 10.268], [0.77, 8.442, 12.576], [2.991, 4.402, 10.38], [10.068, 7.31, 12.184], [4.577, 0.862, 9.467], [2.055, 8.843, 9.371], [1.719, 4.681, 9.396], [4.184, 5.686, 7.851], [3.014, 8.562, 10.636], [8.884, 2.545, 8.075], [4.571, 6.675, 5.454], [6.017, 2.934, 6.217], [1.333, 4.062, 6.458], [7.594, 1.933, 11.128], [2.129, 7.881, 11.855], [7.351, 5.296, 12.847], [3.37, 10.004, 11.262], [9.097, 10.41, 7.433], [10.154, 3.488, 11.451], [2.568, 8.235, 5.473], [3.808, 2.188, 11.625], [8.727, 3.839, 7.102], [0.263, 9.851, 11.963], [7.064, 1.335, 9.715], [7.56, 3.459, 6.012], [9.124, 7.586, 10.787], [10.188, 4.301, 6.464], [6.554, 2.795, 12.035], [1.618, 2.688, 5.623], [0.97, 7.788, 8.826], [1.484, 6.266, 9.074], [10.027, 0.672, 11.431], [4.386, 8.223, 7.55], [0.318, 2.03, 11.848], [6.209, 0.022, 7.469], [9.885, 0.65, 9.824], [0.701, 8.116, 7.291], [10.209, 9.089, 5.273], [0.434, 4.174, 10.226], [3.483, 3.777, 11.806], [6.171, 10.5, 5.839], [0.667, 1.459, 7.729], [8.548, 6.184, 10.274], [4.816, 4.693, 12.3], [4.132, 7.514, 10.055], [5.818, 1.536, 5.378], [7.659, 10.104, 5.263], [1.819, 3.884, 7.979], [4.148, 8.184, 5.927], [5.887, 1.155, 8.578], [1.2, 8.951, 5.987], [4.926, 4.071, 5.824], [9.696, 1.158, 8.319], [5.078, 9.391, 5.338], [8.708, 3.097, 10.827], [6.401, 4.412, 11.87], [1.77, 10.483, 5.999], [5.759, 2.565, 7.788], [4.357, 0.921, 20.015], [4.234, 2.496, 23.313], [0.234, 9.5, 21.724], [6.45, 4.044, 20.122], [9.488, 10.357, 15.232], [4.914, 9.663, 19.587], [6.9, 7.746, 22.21], [1.452, 7.694, 20.074], [4.237, 5.995, 23.312], [3.091, 0.747, 23.735], [5.593, 7.012, 18.073], [5.533, 7.745, 23.682], [8.255, 5.861, 15.646], [0.236, 5.998, 21.724], [5.485, 9.499, 21.726], [8.629, 5.871, 18.858], [0.282, 4.246, 23.679], [8.01, 2.496, 21.921], [8.013, 5.997, 21.919], [2.16, 4.492, 18.055], [6.888, 7.955, 20.003], [6.767, 4.811, 17.462], [1.255, 8.728, 16.953], [6.614, 5.877, 19.325], [2.945, 4.062, 16.156], [1.413, 0.602, 20.182], [8.341, 4.246, 23.732], [10.492, 6.43, 19.657], [5.482, 2.498, 21.726], [3.093, 7.747, 23.734], [2.479, 4.069, 13.027], [3.225, 9.19, 18.866], [0.231, 2.495, 21.722], [9.486, 2.495, 23.309], [3.09, 4.247, 23.737], [7.946, 8.581, 11.187], [5.532, 4.245, 23.682], [9.489, 9.495, 23.313], [7.17, 0.43, 19.91], [9.486, 5.995, 23.31], [0.284, 0.747, 23.681], [6.496, 6.667, 16.389], [1.649, 4.247, 22.208], [2.763, 9.497, 21.922], [0.643, 2.31, 19.476], [5.485, 5.996, 21.725], [6.729, 10.109, 14.666], [9.744, 8.513, 19.099], [2.628, 2.721, 18.96], [8.343, 0.748, 23.737], [4.236, 9.497, 23.311], [6.899, 0.746, 22.211], [2.812, 7.009, 14.946], [7.972, 9.266, 18.733], [5.107, 10.444, 15.927], [8.387, 0.441, 17.639], [2.76, 2.497, 21.924], [2.764, 5.995, 21.922], [4.556, 2.838, 19.779], [5.533, 0.748, 23.684], [1.649, 0.746, 22.207], [1.27, 9.441, 18.883], [5.74, 9.945, 17.752], [8.011, 9.497, 21.928], [1.651, 7.746, 22.208], [5.684, 2.426, 18.19], [8.342, 7.744, 23.736], [0.284, 7.748, 23.68], [6.899, 4.246, 22.208], [1.165, 4.484, 19.974], [5.011, 3.727, 16.658], [7.63, 1.998, 18.63], [0.518, 3.369, 17.372], [7.832, 8.374, 16.796], [4.497, 6.639, 14.012], [3.331, 9.81, 15.351], [9.291, 4.725, 17.098], [0.694, 2.089, 14.912], [0.604, 5.881, 17.85], [0.874, 8.541, 14.16], [4.973, 1.895, 15.779], [9.044, 5.914, 13.79], [8.19, 8.037, 13.979], [5.309, 7.862, 12.612], [1.435, 3.826, 14.74], [8.209, 9.24, 15.29], [5.358, 5.259, 15.267], [10.005, 1.427, 16.409], [4.2, 4.581, 18.433], [8.523, 2.859, 16.72], [0.51, 0.77, 17.978], [2.099, 8.555, 15.474], [9.209, 2.876, 19.333], [6.708, 9.186, 12.631], [5.395, 7.877, 15.257], [10.456, 5.097, 15.21]]}, "structure_after_r2SCAN": {"cell_angstrom": [10.5, 10.5, 29.0], "elements": "Si O Si O O Si Si O Si O O O O Si O Si O O O O Si O Si O O Si Si Si O O O O Si O O Si O O O Si O O O Si O Si O O O O O O O Si Si O O O O O O O Si Si Si O Si O O Si O O O Hf O O O Hf Hf O Hf O O O O O O O O O O Hf O O O Hf O O O Hf O O O O O Hf O O O Hf O Hf O Hf Hf O Hf O O O O O Hf Hf O Hf Hf O O O Hf O Hf Hf O O Hf O O O Hf O Hf Hf O O Zr O Zr O O O O Zr O O Zr Ge O Zr O O O Ge O Zr O O", "tags": "000011000110111111111010000111101010110101001101010011001110000000001100122111212212122122211111112122112221221221221211122211112212211221222111111111111111111111111111", "positions_angstrom": [[4.75, 7.036, 8.61], [2.42, 5.132, 5.864], [0.911, 1.338, 6.129], [9.968, 1.146, 5.36], [8.483, 0.765, 11.95], [7.334, 5.636, 9.268], [4.015, 5.354, 6.242], [6.361, 6.863, 8.82], [9.177, 10.267, 5.793], [10.073, 8.073, 9.589], [5.703, 0.152, 11.818], [8.077, 5.046, 7.963], [10.12, 4.333, 12.736], [4.372, 0.694, 11.075], [6.444, 4.636, 10.182], [0.674, 8.348, 12.506], [2.967, 4.327, 10.334], [9.99, 7.251, 12.072], [4.578, 0.845, 9.461], [2.024, 8.851, 9.393], [1.701, 4.679, 9.384], [4.184, 5.686, 7.851], [2.984, 8.521, 10.649], [8.884, 2.545, 8.075], [4.571, 6.675, 5.454], [6.017, 2.934, 6.217], [1.333, 4.062, 6.458], [7.606, 1.872, 11.106], [2.083, 7.816, 11.842], [7.336, 5.172, 12.725], [3.345, 9.957, 11.267], [9.097, 10.41, 7.433], [10.153, 3.445, 11.39], [2.568, 8.235, 5.473], [3.768, 2.107, 11.623], [8.727, 3.839, 7.102], [0.263, 9.799, 11.925], [7.086, 1.289, 9.686], [7.56, 3.459, 6.012], [9.056, 7.56, 10.711], [10.188, 4.301, 6.464], [6.506, 2.702, 11.96], [1.618, 2.688, 5.623], [0.97, 7.788, 8.826], [1.498, 6.27, 9.075], [10.038, 0.63, 11.406], [4.386, 8.223, 7.55], [0.358, 1.998, 11.748], [6.209, 0.022, 7.469], [9.875, 0.607, 9.802], [0.701, 8.116, 7.291], [10.209, 9.089, 5.273], [0.391, 4.185, 10.173], [3.446, 3.694, 11.756], [6.171, 10.5, 5.839], [0.667, 1.459, 7.729], [8.508, 6.131, 10.253], [4.782, 4.607, 12.193], [4.079, 7.478, 10.024], [5.818, 1.536, 5.378], [7.659, 10.104, 5.263], [1.819, 3.884, 7.979], [4.148, 8.184, 5.927], [5.887, 1.155, 8.578], [1.2, 8.951, 5.987], [4.926, 4.071, 5.824], [9.696, 1.158, 8.319], [5.078, 9.391, 5.338], [8.687, 3.074, 10.816], [6.359, 4.315, 11.78], [1.77, 10.483, 5.999], [5.759, 2.565, 7.788], [4.061, 0.571, 19.716], [3.872, 2.199, 23.037], [-0.128, 9.202, 21.449], [6.15, 3.708, 19.838], [9.266, 10.111, 15.018], [4.548, 9.274, 19.333], [6.538, 7.449, 21.935], [1.101, 7.389, 19.824], [3.875, 5.698, 23.036], [2.729, 0.45, 23.459], [5.215, 6.716, 17.794], [5.171, 7.447, 23.407], [7.998, 5.617, 15.494], [-0.126, 5.701, 21.449], [5.122, 9.201, 21.451], [8.233, 5.634, 18.63], [-0.081, 3.949, 23.404], [7.648, 2.199, 21.646], [7.65, 5.699, 21.644], [1.857, 4.234, 17.846], [6.477, 7.697, 19.73], [6.435, 4.517, 17.225], [0.908, 8.395, 16.807], [6.209, 5.574, 19.076], [2.642, 3.816, 15.947], [1.087, 0.339, 19.918], [7.978, 3.949, 23.457], [10.091, 6.188, 19.428], [5.12, 2.2, 21.45], [2.73, 7.45, 23.458], [2.461, 4.058, 12.965], [2.861, 8.847, 18.619], [-0.131, 2.198, 21.446], [9.124, 2.198, 23.034], [2.728, 3.95, 23.462], [7.862, 8.537, 11.102], [5.17, 3.948, 23.406], [9.126, 9.198, 23.037], [6.916, 0.237, 19.685], [9.123, 5.698, 23.034], [-0.078, 0.45, 23.406], [6.208, 6.412, 16.163], [1.287, 3.949, 21.933], [2.4, 9.2, 21.647], [0.319, 2.055, 19.209], [5.122, 5.698, 21.449], [6.503, 9.872, 14.538], [9.385, 8.251, 18.9], [2.307, 2.421, 18.672], [7.98, 0.451, 23.461], [3.874, 9.199, 23.036], [6.537, 0.449, 21.936], [2.563, 6.742, 14.833], [7.626, 9.063, 18.547], [4.848, 10.207, 15.748], [8.051, 0.206, 17.391], [2.397, 2.2, 21.648], [2.401, 5.698, 21.647], [4.207, 2.485, 19.519], [5.17, 0.451, 23.408], [1.287, 0.448, 21.932], [0.904, 9.164, 18.7], [5.461, 9.65, 17.554], [7.649, 9.2, 21.653], [1.289, 7.449, 21.933], [5.344, 2.121, 17.916], [7.98, 7.446, 23.461], [-0.079, 7.45, 23.405], [6.536, 3.949, 21.933], [0.855, 4.159, 19.744], [4.687, 3.47, 16.412], [7.298, 1.792, 18.374], [0.23, 3.088, 17.147], [7.548, 8.111, 16.626], [4.205, 6.395, 13.805], [3.063, 9.54, 15.262], [8.978, 4.432, 16.947], [0.399, 1.916, 14.663], [0.247, 5.58, 17.684], [0.655, 8.319, 14.086], [4.689, 1.645, 15.519], [8.945, 5.82, 13.75], [7.998, 7.82, 13.856], [5.1, 7.662, 12.436], [1.148, 3.65, 14.498], [7.979, 9.021, 15.181], [5.069, 5.019, 15.037], [9.72, 1.214, 16.165], [3.895, 4.302, 18.233], [8.208, 2.602, 16.428], [0.168, 0.493, 17.733], [1.86, 8.271, 15.401], [8.897, 2.735, 18.979], [6.52, 8.941, 12.542], [5.151, 7.634, 15.016], [10.241, 4.929, 15.143]]}, "run_times": ["melt and quench of 2 cells with the learned potential PET-MAD, 64 runs (168 atoms): 2,061 to 4,903 s each on 4 vCPUs (AMD EPYC, Intel Xeon).", "r²SCAN relaxation, 128 runs (168 atoms): 101 to 600 s each on 16 vCPUs (AMD EPYC, Intel Xeon).", "HSE06 single point, 4 runs (168 atoms): 434 to 776 s each on 16 vCPUs (AMD EPYC, Intel Xeon)."]}